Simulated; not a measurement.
{"formula": "BaMnO3", "space_group": "P6_3/mmc", "property": "the optical frequencies, with the atoms that move in each", "method": {"name": "lattice dynamics at Γ, starting from the crystal as relaxed in HSEsol", "program": "our DFT code", "as_run": ["Our DFT code calculated the vibrations at Γ by perturbation theory in HSEsol, for the relaxed crystal, in its magnetic order and averaged over that order's domains. The force constants come from a coarser k-mesh than usual, on which soft polar vibrations come out too soft."], "in_general": "The harmonic frequencies at the zone centre of the primitive cell are calculated in the ground state's own method and magnetic order, for a metal or an insulator. They leave out the longitudinal shift, anharmonicity and the rest of the zone, so they can't show that a crystal is stable. Against 15 or more crystals' measurements, r²SCAN's and HSE06's highest frequency was typically 2 or 3% off, more if soft. Our DFT code gives the force constants, or VASP the forces on displaced atoms, from which our own scripts take them. The scripts impose the crystal's symmetry and the acoustic sum rule, and find the modes."}, "notes": ["Our DFT code calculated the vibrations at Γ by perturbation theory in HSEsol, for the relaxed crystal, in its magnetic order and averaged over that order's domains. The force constants come from a coarser k-mesh than usual, on which soft polar vibrations come out too soft."], "caution": "Some of these results are doubtful; see the notes after them.", "structure": {"cell": {"a": 5.64, "c": 4.77}, "sites": [["Ba", "2c", "1/3", "2/3", 0.25], ["Mn", "2a", 0, 0, 0], ["O", "6h", 0.852, 0.704, 0.25]], "relaxed_in": "HSEsol", "starting_structure": "a calculated one from the Materials Project"}, "values": {"lowest_optical_vibration_at_Γ_in_cm⁻¹": null, "highest_vibration_at_Γ_without_the_longitudinal_shift_in_cm⁻¹": null}, "notes_on_the_results": {"notes": ["This tool's values are printed only as calculated, and are too unsure to count as results. It has a soft vibration that may be polar, which may need a finer k-mesh than is used for a cell of this size.", "Optical vibrations at Γ in cm⁻¹, each with the element that has the largest share of its kinetic energy: 5i (43% Ba), 69 (100% Ba), 117 (×2, 100% Ba), 140 (×2, 43% Ba), 145 (100% O), 260 (×2, 98% Mn), 276 (100% O), 355 (×2, 100% O), 392 (52% O), 413 (×2, 98% O), 415 (×2, 90% O), 440 (×2, 100% O), 468 (63% Mn), 566 (×2, 100% O), 591 (100% O), 640 (×2, 60% O), 681 (63% O), 704 (100% O). In a polar crystal these are the transverse frequencies.", "The lowest frequency is too near zero to tell whether the crystal would distort, since for such a vibration a real one under 60 cm⁻¹ can't be told from an imaginary one.", "With an imaginary vibration, no element's frequency in step with its copies is given, nor the root mean square of all."]}, "run_times": {"this_calculation": ["Our DFT code, HSEsol DFPT Γ-point phonons with their ground state (20 atoms, 18 k-points, spin-polarised): 45 min on 32 vCPUs (Intel Xeon)."]}}